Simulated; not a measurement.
{"formula": "Ag4SiO4", "space_group": "P4_2/n", "property": "effective masses", "method": {"name": "r²SCAN without spin–orbit coupling or phonons, as the bare bands' conductivity masses, averaged over each edge's carriers at 300 K", "program": "The DFT code and BoltzTraP2 26.3.1"}, "notes": ["A carrier's mass is the harmonic mean over directions.", "The distance to the next band is the least at one k-point, among the states within 0.1 eV of the edge.", "The remaining notes are on the crystal's structure and ground state.", "r²SCAN puts Cu's and Ag's filled d levels too high, so such a compound's gap is typically 0.8 to 1.5 eV too narrow, and can close."], "caution": "Some of these results are doubtful; see the notes after them.", "values": {"electron_mass_mₑ": 0.84, "electron_masses_by_direction_mₑ": {"in the ab plane": 0.74, "along c": 1.2}, "electron_density_of_states_mass_mₑ": 0.85, "effective_density_of_conduction_states_at_300_K_per_cm3": 2e+19, "conduction_bottom_at": "Γ", "distance_to_the_next_conduction_band_eV": 0.79, "hole_mass_mₑ": 1.3, "hole_masses_by_direction_mₑ": {"in the ab plane": 1.2, "along c": 1.7}, "hole_density_of_states_mass_mₑ": 2.1, "effective_density_of_valence_states_at_300_K_per_cm3": 7.5e+19, "valence_top_at": "Z", "distance_to_the_next_valence_band_eV": 0.0}, "structure": {"origin_choice": 2, "cell": {"a": 7.413, "c": 4.761}, "sites": [["Ag", "8g", 0.0733, 0.6389, 0.2081], ["Si", "2a", 0.25, 0.25, 0.25], ["O", "8g", 0.0793, 0.1872, 0.0549]], "relaxed_in": "r²SCAN", "starting_structure": "a measured one from the Crystallography Open Database"}, "ground_state": {"method": "r²SCAN", "program": "dft", "energy_above_hull_meV_per_atom": 0, "magnetic_order": "none"}, "notes_on_the_results": {"notes": ["Two bands meet at the valence top.", "The gap of these bands, 0.97 eV, is well under HSE06's with spin–orbit coupling, 1.85, so their edges may be other states than the real ones, or have other shapes."], "on_the_method": {"known_error": "These bands' gap is far from HSE06's, which our tests don't cover, and a light band's mass can then be off by a factor of two or more."}}, "run_times": {"this_property": ["r²SCAN single point with band energies, 2 runs (18 atoms, 90 k-points): 17 s (bands at 36 k-points) and 1.7 min (bands at 160 k-points) on 4 vCPUs (Intel Xeon).", "r²SCAN single point with band energies (18 atoms, 90 k-points, bands at 156 k-points): 4 s on one H100 GPU.", "r²SCAN single point with band energies, 2 runs (18 atoms, 90 k-points, bands at 320 k-points): 21 to 30 s each on 16 vCPUs (AMD EPYC).", "BoltzTraP2, band interpolation and Boltzmann transport (18 atoms, 4 bands, 312 irreducible k-points): 3 s on 4 vCPUs (AMD EPYC).", "Together these used 22 vCPU-minutes and 4 s of an H100."]}}